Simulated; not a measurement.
{"formula": "RbTlNpBr6", "space_group": "P-31c", "property": "band gap", "method": {"name": "HSE06, without phonons or spin–orbit coupling", "program": "dft", "known_error": "We have no test on such magnets, and in our tests on four magnetic dioxides of actinides HSE06 missed the measured gap by 0.3 eV on average."}, "notes": ["The least direct gap is taken within one spin.", "Spin–orbit coupling, which is left out, may narrow this gap.", "In our tests on 202 insulators with thallium, it took 0.15 eV off the gap in the median, and up to 1.0.", "HSE06's band edges were sought on its k-mesh, at points where the ground state's bands lie at or near their edges, and where its own levels pointed to a narrower gap. So a place that symmetry doesn't fix is usually taken from those bands, and is only rough.", "HSE06 with spin–orbit coupling isn't set up here for magnets.", "Coordinates of k are in the reciprocal axes of the conventional cell.", "The remaining notes are on the crystal's structure and ground state.", "A partly filled 5f shell has several states in r²SCAN, and a calculation can end in one that is up to 0.1 eV per atom above the lowest, with another gap and another ranking of the magnetic orders.", "The ground state's moments on neptunium are the spins alone, without the orbital moments that spin–orbit coupling brings. The real moments on neptunium, and their order, may be quite different, or they may vanish.", "r²SCAN puts the filled 5f levels of neptunium too high and the empty ones too low, so the real gap may be much wider than r²SCAN's, as it was by 1.5 to 2 eV in our tests of three dioxides.", "r²SCAN+rVV10 can choose the wrong magnetic order, or give one to a crystal that really has none."], "caution": "Some of these results are doubtful; see the notes after them.", "structure": {"cell": {"a": 8.19, "c": 12.115}, "sites": [["Rb", "2c", "1/3", "2/3", 0.25], ["Tl", "2b", 0, 0, 0], ["Np", "2d", "2/3", "1/3", 0.25], ["Br", "12i", 0.0596, 0.3863, 0.6194]], "relaxed_in": "r²SCAN+rVV10", "starting_structure": "a calculated one from the Alexandria database"}, "values": {"band_gap_eV": 2.57, "gap_type": "between opposite spins", "valence_top_at": "Γ", "conduction_bottom_at": "near k = (0.33, 0.33, 0.44)", "least_direct_gap_eV": 2.7, "least_direct_gap_at": "Γ", "band_gap_with_spin_orbit_eV": null}, "ground_state": {"method": "r²SCAN+rVV10", "program": "dft", "energy_above_hull_meV_per_atom": 59, "band_gap_eV": 1.56, "magnetic_order": "ferromagnetic", "kind_of_order_is_decided_in_this_method": false}, "notes_on_the_results": {"notes": ["The valence top is in the minority spin, and the conduction bottom in the other.", "HSE06's state is the lower of two that were found with the d or f orbitals filled differently, by 16 meV per atom.", "The remaining notes are on the crystal's structure and ground state.", "The magnetic order is undecided, since the lowest states are too close to rank with confidence. The spins lie 7.7 Å or more apart and hardly couple, so they would be paramagnetic at all but the lowest temperatures."]}, "run_times": {"this_property": ["HSE06 single point with band energies, 2 runs (18 atoms, 12 k-points, bands at 6 k-points, spin-polarised): 6.6 to 8.5 min each on 32 vCPUs (Intel Xeon).", "PBEsol+U single point, 3 runs (18 atoms, 3 k-points, spin-polarised): 15 to 89 s each on 4 vCPUs (Intel Xeon), summing to 2.5 min.", "PBEsol+U search for the lowest filling of the orbitals (18 atoms, 3 k-points, spin-polarised, light settings): 3.5 min on 4 vCPUs (Intel Xeon).", "Together these used 8.4 vCPU-hours."]}}